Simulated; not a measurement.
{"material": "β-In₀.₂₅Ga₁.₇₅O₃/β-Al₀.₇₅In₀.₅Ga₀.₇₅O₃ on β-Al₀.₇₅In₀.₅Ga₀.₇₅O₃(001)", "family": "junctions of β-Ga₂O₃'s alloys", "design": {"substrate": "beta-Al0.75In0.5Ga0.75O3", "face": "001", "first": "beta-In0.25Ga1.75O3", "second": "beta-Al0.75In0.5Ga0.75O3"}, "junction": "β-In₀.₂₅Ga₁.₇₅O₃/β-Al₀.₇₅In₀.₅Ga₀.₇₅O₃ on β-Al₀.₇₅In₀.₅Ga₀.₇₅O₃(001)", "structure": "β-gallia", "substrate": "β-Al₀.₇₅In₀.₅Ga₀.₇₅O₃", "face": "(001)", "method": {"program": "dft", "version": "0.2.0 for most permittivities and relaxations of superlattices", "settings": "PAW at 520 eV. Each layer is relaxed in r²SCAN as a strained bulk crystal. Its band edges are those of a dielectric-dependent hybrid, which is PBE0 with its share of exact exchange set once to the inverse of the layer's electronic permittivity in r²SCAN. r²SCAN adds the shifts from a finer k-mesh and from spin–orbit coupling. The potentials at the atoms of an r²SCAN superlattice line up the two layers, whose middles are held while the interfaces relax, and the barriers are the mean of its two interfaces'."}, "check_against_measurements": {"summary": "The barrier for electrons was compared with 10 measured junctions of β-(Al,Ga)₂O₃ on β-Ga₂O₃ (Bhuiyan et al., 2020, 2021 and 2023; Wakabayashi et al., 2018), each a valence offset from photoemission plus measured gaps, with up to 52% Al, which was rounded to eighths. Its mean error was 0.07 eV in a value and 0.12 eV in a change between two junctions, but nine of the ten come from one laboratory and are uncertain by 0.15 to 0.2 eV, and four are on (100), which isn't offered here since its calculated value depends by up to 0.2 eV on where the alloy's cell is cut. The barrier for holes, on which the type of alignment rests, failed its check, and the face's effect, alloys with In or more Al, other substrates and the gaps are unchecked.", "properties": {"barrier for electrons": {"bar": "met", "least_change_taken_as_resolved": "0.2 eV"}}, "failed": {"barrier for holes": "an error in a change of 0.133 eV, against a bar of 0.06 and 0.125 for predicting no change"}}, "warnings": "An alloy is one small ordered cell, the interfaces are undoped, and the atoms don't vibrate. Whether a layer could be grown, or would relax its strain, separate or take another structure, is untested.", "definitions": "The barrier for electrons is the second layer's conduction edge less the first's, and that for holes is the first's valence edge less the second's. Of the four methods, the last is the result, and the only one that the check against measurements speaks of. The substrate only sets the lattice in the plane. Strain is positive under tension, against a lattice that in an alloy is interpolated linearly between calculated ones.", "barriers_from_the_first_layer_into_the_second_eV": {"r²SCAN": {"electrons": 0.254, "holes": -0.199}, "HSE06": {"electrons": 0.192, "holes": -0.2}, "dielectric-dependent hybrid": {"electrons": 0.264, "holes": -0.061}, "that hybrid with spin–orbit coupling": {"electrons": 0.264, "holes": -0.06}}, "calculated_alignment": "between straddling and staggered, as one barrier is under 0.1 eV", "layers": [{"material": "β-In₀.₂₅Ga₁.₇₅O₃", "is_an_ordered_model_of_an_alloy": true, "strains_along_the_cell_vectors_in_the_plane_percent": [0.11, -0.06], "principal_strains_in_the_plane_percent": [-0.06, 0.11], "strain_along_the_growth_percent": 0.13, "mean_bonds_A": {"In–O": 2.142, "Ga–O": 2.012, "Ga–O in tetrahedra": 1.848}, "electronic_permittivity_r2scan": 3.82, "share_of_exact_exchange": 0.262, "orbitals_of_the_edges_r2scan": {"valence": {"O 2p": 0.982, "Ga 4p": 0.007, "Ga 3d": 0.006}, "conduction": {"O 2s": 0.308, "O 2p": 0.014, "In 5s": 0.106, "Ga 4s": 0.56, "Ga 4p": 0.011}}, "gap_eV": {"r²SCAN": 2.773, "HSE06": 3.903, "dielectric-dependent hybrid": 4.737, "that hybrid with spin–orbit coupling": 4.738}, "structure_before_relaxing_A": {"symbols": ["O", "O", "O", "O", "O", "O", "O", "O", "O", "O", "O", "O", "In", "Ga", "Ga", "Ga", "Ga", "Ga", "Ga", "Ga"], "cell": [[12.45, 0.0, 0.0], [0.0, 3.084, 0.0], [-1.350517, 0.0, 5.70242]], "positions": [[1.905693, 0.0, 0.627266], [8.130693, 1.542, 0.627266], [5.828117, 0.0, 1.465522], [12.053117, 1.542, 1.465522], [9.705974, 0.0, 2.491958], [3.480974, 1.542, 2.491958], [1.393509, 0.0, 3.210463], [7.618509, 1.542, 3.210463], [5.271366, 0.0, 4.236898], [-0.953634, 1.542, 4.236898], [9.19379, 0.0, 5.075154], [2.96879, 1.542, 5.075154], [7.792938, 0.0, 1.79056], [1.567938, 1.542, 1.79056], [3.306545, 0.0, 3.91186], [9.531545, 1.542, 3.91186], [11.052644, 0.0, 1.168996], [4.827644, 1.542, 1.168996], [0.046839, 0.0, 4.533424], [6.271839, 1.542, 4.533424]]}, "structure_after_relaxing_A": {"symbols": ["O", "O", "O", "O", "O", "O", "O", "O", "O", "O", "O", "O", "In", "Ga", "Ga", "Ga", "Ga", "Ga", "Ga", "Ga"], "cell": [[12.45, 0.0, 0.0], [0.0, 3.084, 0.0], [-1.351979, 0.0, 5.710555]], "positions": [[1.897526, -0.0, 0.639822], [8.165839, 1.542, 0.47366], [5.660516, -0.0, 1.380797], [12.091461, 1.542, 1.494312], [9.821617, 0.0, 2.581898], [3.420672, 1.542, 2.470195], [1.384962, -0.0, 3.218362], [7.661404, 1.542, 3.339394], [5.21896, -0.0, 4.174708], [-0.896656, 1.542, 4.295253], [9.324235, 0.0, 5.149641], [2.946762, 1.542, 5.019844], [7.757841, -0.0, 1.808457], [1.539837, 1.542, 1.804271], [3.280862, 0.0, 3.87013], [9.628454, 1.542, 4.003409], [11.116387, 0.0, 1.230119], [4.690492, 1.542, 1.101321], [0.076395, 0.0, 4.564632], [6.192644, 1.542, 4.485323]]}}, {"material": "β-Al₀.₇₅In₀.₅Ga₀.₇₅O₃", "is_an_ordered_model_of_an_alloy": true, "strains_along_the_cell_vectors_in_the_plane_percent": [0.0, 0.0], "principal_strains_in_the_plane_percent": [-0.0, 0.0], "strain_along_the_growth_percent": 0.46, "mean_bonds_A": {"In–O": 2.142, "Al–O": 1.978, "Al–O in tetrahedra": 1.803, "Ga–O in tetrahedra": 1.842}, "electronic_permittivity_r2scan": 3.53, "share_of_exact_exchange": 0.283, "orbitals_of_the_edges_r2scan": {"valence": {"O 2p": 0.97, "Al 3p": 0.011, "Ga 4p": 0.005}, "conduction": {"O 2s": 0.272, "O 2p": 0.106, "In 5s": 0.237, "In 5p": 0.015, "Al 3s": 0.092, "Al 3p": 0.006, "Ga 4s": 0.267, "Ga 4p": 0.005}}, "gap_eV": {"r²SCAN": 2.828, "HSE06": 3.894, "dielectric-dependent hybrid": 4.94, "that hybrid with spin–orbit coupling": 4.942}, "structure_before_relaxing_A": {"symbols": ["O", "O", "O", "O", "O", "O", "O", "O", "O", "O", "O", "O", "In", "Al", "In", "Al", "Al", "Ga", "Ga", "Ga"], "cell": [[12.45, 0.0, 0.0], [0.0, 3.084, 0.0], [-1.307134, 0.0, 5.694914]], "positions": [[1.910465, 0.0, 0.626441], [8.135465, 1.542, 0.626441], [5.839267, 0.0, 1.463593], [12.064267, 1.542, 1.463593], [9.724932, 0.0, 2.488678], [3.499932, 1.542, 2.488678], [1.417933, 0.0, 3.206237], [7.642933, 1.542, 3.206237], [5.303599, 0.0, 4.231321], [-0.921401, 1.542, 4.231321], [9.232401, 0.0, 5.068474], [3.007401, 1.542, 5.068474], [7.80656, 0.0, 1.788203], [1.58156, 1.542, 1.788203], [3.336306, 0.0, 3.906711], [9.561306, 1.542, 3.906711], [11.061537, 0.0, 1.167457], [4.836537, 1.542, 1.167457], [0.081328, 0.0, 4.527457], [6.306328, 1.542, 4.527457]]}, "structure_after_relaxing_A": {"symbols": ["O", "O", "O", "O", "O", "O", "O", "O", "O", "O", "O", "O", "In", "Al", "In", "Al", "Al", "Ga", "Ga", "Ga"], "cell": [[12.45, 0.0, 0.0], [0.0, 3.084, 0.0], [-1.297388, 0.0, 5.721141]], "positions": [[1.708773, -0.0, 0.618078], [8.243348, 1.542, 0.564816], [5.731296, -0.0, 1.460956], [12.016004, 1.542, 1.434242], [9.932262, 0.0, 2.58618], [3.316132, 1.542, 2.294601], [1.245405, -0.0, 3.086074], [7.85273, 1.542, 3.432049], [5.43486, 0.0, 4.239164], [-0.924081, 1.542, 4.265375], [9.452108, 0.0, 5.168558], [2.894796, 1.542, 5.146222], [7.867238, 0.0, 1.896537], [1.406737, 1.542, 1.709791], [3.311372, -0.0, 3.81626], [9.711632, 1.542, 4.042656], [11.134221, -0.0, 1.209223], [4.762191, 1.542, 1.135268], [0.034375, 0.0, 4.528259], [6.394723, 1.542, 4.577097]]}}], "superlattice": {"thicknesses_A": {"β-Al₀.₇₅In₀.₅Ga₀.₇₅O₃": 14.3, "β-In₀.₂₅Ga₁.₇₅O₃": 14.3}, "atoms_held": [1, 4, 7, 10, 13, 16, 19, 21, 23, 25, 26, 28, 31, 34, 37, 39, 41, 44, 46, 48, 51, 53, 54, 56, 58, 60, 63, 66, 69, 72, 75, 78, 80, 82, 85, 88, 91, 93, 95, 98], "structure_before_relaxing_A": {"symbols": ["O", "O", "O", "O", "O", "O", "O", "O", "O", "O", "O", "O", "O", "O", "O", "O", "O", "O", "O", "O", "O", "O", "O", "O", "O", "O", "O", "O", "O", "O", "In", "In", "In", "Al", "Al", "Al", "In", "In", "Al", "Al", "Al", "Al", "Al", "Ga", "Ga", "Ga", "Ga", "Ga", "Ga", "Ga", "O", "O", "O", "O", "O", "O", "O", "O", "O", "O", "O", "O", "O", "O", "O", "O", "O", "O", "O", "O", "O", "O", "O", "O", "O", "O", "O", "O", "O", "O", "In", "In", "Ga", "Ga", "Ga", "Ga", "Ga", "Ga", "Ga", "Ga", "Ga", "Ga", "Ga", "Ga", "Ga", "Ga", "Ga", "Ga", "Ga", "Ga"], "cell": [[12.45, 0.0, 0.0], [0.0, 3.084, 0.0], [5.826582, 0.0, 28.57924]], "positions": [[1.708773, 0.0, 0.618078], [12.861385, 0.0, 6.339219], [11.563997, 0.0, 12.06036], [8.243348, 1.542, 0.564816], [6.94596, 1.542, 6.285957], [5.648572, 1.542, 12.007098], [5.731296, 0.0, 1.460956], [4.433908, 0.0, 7.182097], [3.13652, 0.0, 12.903238], [12.016004, 1.542, 1.434242], [10.718616, 1.542, 7.155383], [9.421228, 1.542, 12.876524], [9.932262, 0.0, 2.58618], [8.634874, 0.0, 8.307321], [7.337486, 0.0, 14.028462], [3.316132, 1.542, 2.294601], [2.018744, 1.542, 8.015742], [13.171356, 1.542, 13.736883], [1.245405, 0.0, 3.086074], [12.398017, 0.0, 8.807215], [7.85273, 1.542, 3.432049], [6.555342, 1.542, 9.15319], [5.43486, 0.0, 4.239164], [4.137472, 0.0, 9.960305], [11.525919, 1.542, 4.265375], [10.228531, 1.542, 9.986516], [9.452108, 0.0, 5.168558], [8.15472, 0.0, 10.889699], [2.894796, 1.542, 5.146222], [14.047408, 1.542, 10.867363], [7.867238, 0.0, 1.896537], [6.56985, 0.0, 7.617678], [5.272462, 0.0, 13.338819], [1.406737, 1.542, 1.709791], [12.559349, 1.542, 7.430932], [11.261961, 1.542, 13.152073], [3.311372, 0.0, 3.81626], [2.013984, 0.0, 9.537401], [9.711632, 1.542, 4.042656], [8.414244, 1.542, 9.763797], [11.134221, 0.0, 1.209223], [9.836833, 0.0, 6.930364], [8.539445, 0.0, 12.651505], [4.762191, 1.542, 1.135268], [3.464803, 1.542, 6.856409], [14.617415, 1.542, 12.57755], [12.484375, 0.0, 4.528259], [11.186987, 0.0, 10.2494], [6.394723, 1.542, 4.577097], [5.097335, 1.542, 10.298238], [10.428067, 0.0, 17.797952], [9.076087, 0.0, 23.508507], [4.24638, 1.542, 17.63179], [15.3444, 1.542, 23.342345], [14.191056, 0.0, 18.538927], [12.839078, 0.0, 24.249482], [8.172001, 1.542, 18.652442], [6.820022, 1.542, 24.362997], [5.902158, 0.0, 19.740028], [17.000178, 0.0, 25.450583], [11.951212, 1.542, 19.628325], [10.599233, 1.542, 25.33888], [11.267482, 0.0, 14.665937], [9.915502, 0.0, 20.376492], [8.563524, 0.0, 26.087047], [5.093923, 1.542, 14.786969], [16.191944, 1.542, 20.497524], [14.839966, 1.542, 26.208079], [15.101479, 0.0, 15.622283], [13.7495, 0.0, 21.332838], [12.397521, 0.0, 27.043393], [8.985863, 1.542, 15.742828], [7.633884, 1.542, 21.453383], [6.281905, 1.542, 27.163938], [6.756754, 0.0, 16.597216], [5.404775, 0.0, 22.307771], [16.502796, 0.0, 28.018326], [12.829282, 1.542, 16.467419], [11.477302, 1.542, 22.177974], [10.125324, 1.542, 27.888529], [16.288382, 0.0, 18.966587], [14.936403, 0.0, 24.677142], [10.070378, 1.542, 18.962401], [8.718398, 1.542, 24.672956], [13.163382, 0.0, 15.317705], [11.811402, 0.0, 21.02826], [10.459424, 0.0, 26.738815], [7.060973, 1.542, 15.450984], [5.708994, 1.542, 21.161539], [16.807016, 1.542, 26.872094], [7.196928, 0.0, 18.388249], [5.844949, 0.0, 24.098804], [13.221032, 1.542, 18.259451], [11.869054, 1.542, 23.970006], [9.958915, 0.0, 16.012207], [8.606935, 0.0, 21.722762], [7.254956, 0.0, 27.433317], [3.625163, 1.542, 15.932898], [14.723184, 1.542, 21.643453], [13.371205, 1.542, 27.354008]]}, "structure_after_relaxing_A": {"symbols": ["O", "O", "O", "O", "O", "O", "O", "O", "O", "O", "O", "O", "O", "O", "O", "O", "O", "O", "O", "O", "O", "O", "O", "O", "O", "O", "O", "O", "O", "O", "In", "In", "In", "Al", "Al", "Al", "In", "In", "Al", "Al", "Al", "Al", "Al", "Ga", "Ga", "Ga", "Ga", "Ga", "Ga", "Ga", "O", "O", "O", "O", "O", "O", "O", "O", "O", "O", "O", "O", "O", "O", "O", "O", "O", "O", "O", "O", "O", "O", "O", "O", "O", "O", "O", "O", "O", "O", "In", "In", "Ga", "Ga", "Ga", "Ga", "Ga", "Ga", "Ga", "Ga", "Ga", "Ga", "Ga", "Ga", "Ga", "Ga", "Ga", "Ga", "Ga", "Ga"], "cell": [[12.45, 0.0, 0.0], [0.0, 3.084, 0.0], [5.826582, 0.0, 28.57924]], "positions": [[1.744992, 0.0, 0.643814], [12.861385, 0.0, 6.339219], [11.589316, 0.0, 12.093141], [8.133076, 1.542, 0.498078], [6.94596, 1.542, 6.285957], [5.661923, 1.542, 11.993501], [5.692568, -0.0, 1.452998], [4.433908, 0.0, 7.182097], [3.085871, -0.0, 12.84287], [12.040892, 1.542, 1.453404], [10.718616, 1.542, 7.155383], [9.454074, 1.542, 12.923568], [9.914304, -0.0, 2.580176], [8.634874, 0.0, 8.307321], [7.310013, -0.0, 13.981102], [3.326961, 1.542, 2.276303], [2.018744, 1.542, 8.015742], [13.173868, 1.542, 13.869714], [1.257438, 0.0, 3.097796], [12.398017, 0.0, 8.807215], [7.844346, 1.542, 3.411331], [6.555342, 1.542, 9.15319], [5.437939, 0.0, 4.247795], [4.137472, 0.0, 9.960305], [11.519742, 1.542, 4.254648], [10.228531, 1.542, 9.986516], [9.452108, 0.0, 5.168558], [8.17452, 0.0, 10.896393], [2.894796, 1.542, 5.146222], [14.003521, 1.542, 10.870658], [7.845499, -0.0, 1.85371], [6.56985, 0.0, 7.617678], [5.198887, -0.0, 13.301156], [1.43332, 1.542, 1.735029], [12.559349, 1.542, 7.430932], [11.317944, 1.542, 13.206357], [3.332261, 0.0, 3.810367], [2.013984, 0.0, 9.537401], [9.695164, 1.542, 4.041941], [8.414244, 1.542, 9.763797], [11.154325, 0.0, 1.260396], [9.836833, 0.0, 6.930364], [8.568073, 0.0, 12.648188], [4.749763, 1.542, 1.065221], [3.464803, 1.542, 6.856409], [14.541219, 1.542, 12.607575], [12.484375, 0.0, 4.528259], [11.199018, 0.0, 10.268026], [6.394723, 1.542, 4.577097], [5.092655, 1.542, 10.294363], [10.432678, 0.0, 17.795153], [9.076087, 0.0, 23.508507], [4.211911, 1.542, 17.619623], [15.3444, 1.542, 23.342345], [14.191056, 0.0, 18.538927], [12.841837, 0.0, 24.261548], [8.172001, 1.542, 18.652442], [6.823053, 1.542, 24.349846], [5.902158, 0.0, 19.740028], [16.996584, -0.0, 25.462201], [11.951212, 1.542, 19.628325], [10.596148, 1.542, 25.333639], [11.200589, -0.0, 14.592461], [9.915502, 0.0, 20.376492], [8.562361, -0.0, 26.091298], [5.083569, 1.542, 14.808847], [16.191944, 1.542, 20.497524], [14.845373, 1.542, 26.237117], [15.048444, -0.0, 15.590824], [13.7495, 0.0, 21.332838], [12.393439, -0.0, 27.056211], [8.994711, 1.542, 15.755933], [7.633884, 1.542, 21.453383], [6.269623, 1.542, 27.118161], [6.773436, 0.0, 16.575606], [5.404775, 0.0, 22.307771], [16.535255, 0.0, 28.10235], [12.78465, 1.542, 16.449974], [11.477302, 1.542, 22.177974], [10.145995, 1.542, 27.876359], [16.288382, 0.0, 18.966587], [14.951168, 0.0, 24.687518], [10.070378, 1.542, 18.962401], [8.711725, 1.542, 24.668561], [13.086193, -0.0, 15.279548], [11.811402, 0.0, 21.02826], [10.459642, 0.0, 26.717014], [7.093186, 1.542, 15.421981], [5.708994, 1.542, 21.161539], [16.793946, 1.542, 26.926987], [7.197457, 0.0, 18.374122], [5.844949, 0.0, 24.098804], [13.214521, 1.542, 18.245552], [11.869054, 1.542, 23.970006], [9.961503, 0.0, 16.006916], [8.606935, 0.0, 21.722762], [7.225332, -0.0, 27.417423], [3.581769, 1.542, 15.924996], [14.723184, 1.542, 21.643453], [13.366785, 1.542, 27.367431]]}}, "run_times": ["r²SCAN relaxation of a strained layer in the DFT code, 2 runs (20 atoms): 32 to 44 s each on 16 vCPUs (AMD EPYC).", "r²SCAN bands and permittivity of a strained layer in the DFT code, 2 runs (20 atoms): 123 to 159 s each on 16 vCPUs (AMD EPYC, Intel Xeon).", "r²SCAN, HSE06, dielectric-dependent hybrid and spin–orbit levels of a strained layer in the DFT code, 2 runs (20 atoms): 114 to 134 s each on 16 vCPUs (Intel Xeon).", "r²SCAN relaxation of the superlattice (100 atoms): 75 s on 16 vCPUs (AMD EPYC)."]}